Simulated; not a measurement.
{"formula": "MgHf2Co2Ir2Al", "space_group": "P-4m2", "property": "altermagnetism and spin splitting", "method": {"name": "r²SCAN", "program": "dft", "known_error": "Its classing of a given order agreed with a second analysis for all 137 antiferromagnets in our tests, so it is as sure as the calculated order and structure."}, "notes": ["In the calculated order, spins are opposed in half of the Co–Co pairs at 4.35 Å and in all at 4.40 Å. The real crystal's pattern can be another.", "The values leave out spin–orbit coupling.", "The remaining notes are on the crystal's structure and ground state.", "r²SCAN puts the magnetic metals Cr, Fe and Co too low in energy beside many of their compounds, so one that has been made can seem unstable, most of all where that element is among its competing phases.", "r²SCAN can give a metal moments that are too large, or that the real one lacks, and can choose the wrong order."], "caution": "Some of these results are doubtful; see the notes after them.", "values": {"is_altermagnet": false, "largest_spin_moment_within_a_sphere_μB": 1.29, "best_other_order_less_best_altermagnet_meV_per_magnetic_atom": -0.6}, "structure": {"cell": {"a": 4.402, "c": 6.227}, "sites": [["Mg", "1a", 0, 0, 0], ["Hf", "1b", 0.5, 0.5, 0], ["Hf", "1d", 0, 0, 0.5], ["Co", "2g", 0, 0.5, 0.2561], ["Ir", "2g", 0, 0.5, 0.7436], ["Al", "1c", 0.5, 0.5, 0.5]], "relaxed_in": "r²SCAN", "starting_structure": "a calculated one from the Open Quantum Materials Database"}, "ground_state": {"method": "r²SCAN", "program": "dft", "energy_above_hull_meV_per_atom": 15, "magnetic_order": "antiferromagnetic"}, "notes_on_the_results": {"notes": ["It isn't an altermagnet, since a translation takes one spin's atoms to the other's, which makes the two spins' bands the same at every k-point. Of the orders that were searched, the best altermagnet lies within 4 meV per Co of it, which is too close to rank. That compares the best order of each sort on the structure and k-points of the search's rougher runs, and so leaves out what each gains by relaxing. The two oppose about the same shares of the near pairs of spins, so a list of orders by those shares may show them as one."]}}